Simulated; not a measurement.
{"formula": "Gd(NO3)(OH)2", "space_group": "P2_1", "property": "the gap and the moments in a hybrid functional", "method": {"name": "a hybrid functional, starting from the crystal as relaxed in r²SCAN+rVV10", "program": "dft", "settings": {"hybrid": "r2SCAN0"}, "run_in": "r²SCAN0", "as_run": ["The DFT code calculated the crystal as relaxed in r²SCAN+rVV10, with no atom moved and in its magnetic order, in r²SCAN0, which has 25% exact exchange at every range, with the rest of exchange and correlation from r²SCAN."], "in_general": "Bands and any moments are made self-consistent in the hybrid from the ground state's magnetic order, with atoms held and without spin–orbit coupling. The less a crystal screens, the more exact exchange it needs. In our tests against 125 nonmagnetic solids' measured gaps, HSE06 was mostly nearer where PBE0 gave under 5 eV, which averaged 0.5 too wide. PBE0 was nearer above. Beyond 6.5 eV both fell short. The DFT code gives the levels and the moments, and our own scripts find the band edges among them."}, "notes": ["The DFT code calculated the crystal as relaxed in r²SCAN+rVV10, with no atom moved and in its magnetic order, in r²SCAN0, which has 25% exact exchange at every range, with the rest of exchange and correlation from r²SCAN."], "structure": {"cell": {"a": 6.245, "b": 3.71, "c": 7.663, "beta": 97}, "sites": [["Gd", "2a", 0.2362, 0, 0.4059], ["N", "2a", 0.28, 0.3772, 0.0686], ["H", "2a", 0.0999, 0.9968, 0.7613], ["H", "2a", 0.3337, 0.4795, 0.6909], ["O", "2a", 0.0229, 0.0049, 0.6437], ["O", "2a", 0.1546, 0.115, 0.0773], ["O", "2a", 0.3138, 0.5116, 0.9296], ["O", "2a", 0.3742, 0.4974, 0.2146], ["O", "2a", 0.3766, 0.4942, 0.574]], "relaxed_in": "r²SCAN+rVV10", "starting_structure": "a measured one from the Crystallography Open Database"}, "values": {"band_gap_by_r²SCAN0_in_eV": 6.67}, "notes_on_the_results": {"notes": ["Band gap (r²SCAN0): 6.67 eV, indirect. The least direct gap is 6.71 eV. That is in the zone of the magnetic cell, which is twice as large as the crystal's primitive cell and folds its bands. The nitrate ion also absorbs light near 4.1 eV, by an excitation within the ion, which a band gap leaves out (in water at 303 nm: Holliman et al., 2017, Sci. Rep. 7, 11105). r²SCAN+rVV10's own gap is 4.11 eV, and direct.", "Moments in r²SCAN0: Gd 6.92 (6.89 before) μB, with a net moment of 0.00 μB per formula unit."]}, "run_times": {"this_calculation": ["r²SCAN0 single point with band energies (36 atoms, 16 k-points, bands at 9 k-points, spin-polarised): 2.1 min on 16 vCPUs (AMD EPYC)."]}}